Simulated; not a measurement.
{"formula": "Yb2MgIrO6", "space_group": "R-3", "property": "relaxed structure and formation energy", "method": {"name": "r²SCAN", "program": "our DFT code", "known_error": "On oxides and halides in our tests, it missed measured formation enthalpies by 0.07 eV per atom and volumes by 1% on average. Its competing phases and elements may have used any of our builds. Put on one zero, their energies agreed within 0.13 meV per atom in nine of ten, but about one magnetic run in fifty ended in another state."}, "notes": ["A learned potential took the relaxation's first steps, and DFT finished it. No distortion of lower symmetry was looked for, except any that an order of spins or orbitals brings, so the crystal may be unstable against one.", "The values with spin–orbit coupling rest on a further run, with no atom moved and the spins started along c. All the others leave it out. In our tests on six compounds, our DFT code and VASP differed by 0.01 eV per atom on average in the coupling's effect on the formation energy.", "The hull is built from a list of measured and predicted phases of these elements, in the same method. Most of those were relaxed by a learned potential and then loosely by DFT, which in a few left the potential's cell as it was.", "In our tests the cohesive energies of 22 transition metals missed by 0.4 eV per atom on average, and a compound carries its elements' errors in proportion.", "The states at the Fermi level are averaged over about 0.1 eV.", "Through its 9 O, Yb shares faces with 1 Mg and 1 Ir, edges with 6 Yb, 3 Mg and 3 Ir, and corners with 6 Yb. Through its 6 O, Mg shares faces with 2 Yb, edges with 6 Yb, and corners with 6 Ir. Through its 6 O, Ir shares faces with 2 Yb, edges with 6 Yb, and corners with 6 Mg.", "The formation energy is relative to fcc Yb, hcp Mg, fcc Ir and O₂ molecules.", "r²SCAN binds trivalent Yb too weakly, by about 0.6 eV for each Yb atom beyond its usual error, and divalent YbCl₂ by 0.4, in our tests against measurement. It also puts Yb's filled 4f levels too high, which narrows the gap of a compound of divalent Yb or closes it.", "Its two gaps alone don't show whether spin–orbit coupling has inverted the bands.", "The magnetic orders were compared without spin–orbit coupling, which is strong on Ir, and can change which is lowest.", "r²SCAN can give a metal moments that are too large, or that the real one lacks, and can choose the wrong order."], "caution": "Some of these results are doubtful; see the notes after them.", "structure": {"cell": {"a": 5.532, "c": 13.108}, "sites": [["Yb", "6c", 0, 0, 0.2718], ["Mg", "3a", 0, 0, 0], ["Ir", "3b", 0, 0, 0.5], ["O", "18f", 0.0169, 0.4054, 0.2538]], "relaxed_in": "r²SCAN", "before_relaxation": {"source": "a calculated one from the Alexandria database", "space_group": "R-3", "cell": {"a": 5.534, "c": 13.087}, "sites": [["Yb", "6c", 0, 0, 0.2592], ["Mg", "3a", 0, 0, 0], ["Ir", "3b", 0, 0, 0.5], ["O", "18f", 0.0161, 0.4219, 0.2514]]}}, "values": {"formation_energy_eV_per_atom": -2.518, "energy_above_hull_meV_per_atom": 109, "cohesive_energy_eV_per_atom": 5.51, "band_gap_eV": 0.0, "states_at_fermi_level_per_eV_per_atom": 0.44, "unenhanced_sommerfeld_coefficient_mJ_per_K2_per_mol_of_atoms": 1.04, "density_g_per_cm3": 9.44, "volume_Å3_per_atom": 11.58, "magnetic_order": "ferromagnetic", "kind_of_order_is_decided_in_this_method": false, "net_moment_μB_per_formula_unit": 3.0, "formation_energy_with_spin_orbit_eV_per_atom": -2.554, "band_gap_with_spin_orbit_eV": 0.09, "dimensions_of_bonding": 3, "is_polar": false, "nearest_neighbours_Å": {"Ir–O": 1.98, "Mg–O": 2.06, "Yb–O": 2.21}, "neighbours": {"Yb": "9 O (3 at 2.21, 3 at 2.46 and 3 at 3.08 Å) and 1 Ir at 2.99 Å [3 more O at 3.35 Å]", "Mg": "6 O at 2.06 Å [MgO₆ octahedron, angles 83 to 97°]", "Ir": "6 O at 1.98 Å [IrO₆ octahedron]", "O": "1 Ir at 1.98 Å, 1 Mg at 2.06 Å and 3 Yb (1 at 2.21, 1 at 2.46 and 1 at 3.08 Å)"}, "shortest_distances_of_other_pairs_Å": {"Yb–Mg": 3.29, "Yb–Yb": 3.58, "Mg–Ir": 3.87}, "lowest_mixture_of_other_formulas": [{"formula": "Yb2Ir2O7", "space_group": "Fd-3m", "share_of_atoms": 0.55, "formation_energy_eV_per_atom": -2.118, "structure_is_by_analogy": true}, {"formula": "Yb2O3", "space_group": "Ia-3", "share_of_atoms": 0.25, "formation_energy_eV_per_atom": -3.469, "structure_is_from": "the Materials Project"}, {"formula": "MgO", "space_group": "Fm-3m", "share_of_atoms": 0.2, "formation_energy_eV_per_atom": -2.973, "structure_is_from": "the Materials Project"}], "energy_above_that_mixture_meV_per_atom": 109}, "notes_on_the_results": {"notes": ["Another structure of this formula, one built by analogy with a form of Pr₂MgIrO₆, in space group P2_1/c, lies 67 meV per atom below the crystal. That structure has a formation energy of −2.584 eV per atom and 11.2 Å³ per atom, and is listed with 20 atoms in its primitive cell. On its own mesh of k-points, that structure's gap is zero in r²SCAN (a full calculation may find another magnetic order, and a gap that differs by about 1 eV).", "The magnetic order is undecided, since the lowest states are too close to rank with confidence.", "The Ir ions lie on a symmetry axis and, by a rough count from the net moment, may have their d level partly filled. Uniform strains that split it led to no clearly lower state, but no run started from a Jahn–Teller distortion that alternates from ion to ion. So r²SCAN could have missed a gap that needs such a distortion, or an order of the orbitals or charges.", "With an open 4f shell on Yb, the crystal may really have a gap: in our tests r²SCAN left none in NaYbS₂, to which HSE06 gave 2.2 eV."]}, "run_times": {"relaxation_and_ground_state": ["The learned potential PET-MAD, first guess at the structure, which DFT may not use (10 atoms): 9 s on 4 vCPUs (Intel Xeon).", "Our DFT code, r²SCAN single point, 6 runs (10 atoms): from 10 s (6×6×6 k-mesh, light settings) to 22 s (320 k-points, spin-polarised, light settings) on 4 vCPUs (Intel Xeon), summing to 1.8 min.", "Our DFT code, r²SCAN single point, 15 runs (spin-polarised): from 4 s (20 atoms, 108 k-points, light settings) to 5.3 min (40 atoms, 256 k-points) on 16 vCPUs, summing to 11 min.", "Our DFT code, r²SCAN relaxation, 6 runs (spin-polarised): from 11 s (10 atoms, 7×7×7 k-mesh, 6 steps) to 2.4 min (20 atoms, 196 k-points, 8 steps) on 16 vCPUs, summing to 6.8 min.", "Our DFT code, r²SCAN single point with band energies, 2 runs (10 atoms, 1,024 k-points, spin-polarised): 23 s (bands at 7 k-points) and 34 s (bands at 294 k-points) on 16 vCPUs (Intel Xeon).", "Our DFT code, r²SCAN single point with density of states (10 atoms, 162 k-points, 1,296-point k-mesh for the density of states, spin-polarised): 20 s on 16 vCPUs (Intel Xeon).", "Our DFT code, r²SCAN+SOC single point with density of states (10 atoms, 162 k-points, 1,296-point k-mesh for the density of states): 3.3 min on 16 vCPUs (Intel Xeon).", "Our DFT code, r²SCAN+SOC single point with band energies, 2 runs (10 atoms, 162 k-points): 18 s (bands at 16 k-points) and 19 s (with a search for the band edges over many further k-points) on 16 vCPUs (Intel Xeon).", "Together these used 6.3 vCPU-hours."]}}